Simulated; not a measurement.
{"material": "amorphous SiO₂/largely crystalline HfO₂ with an oxide layer of 50% Dy and 50% Lu", "family": "dipole layers between amorphous silica and largely crystalline hafnia", "design": {"dopant": "Lu", "codopant": "Dy", "share": 50}, "added_cations_1e14_per_cm2": {"Dy": 3.63, "Lu": 3.63}, "method": "Learned potentials made this structure. NEP89 quenched the two films, and PET-MAD relaxed them, and then, with every mass set to 25 u, melted the middle of the stack at 5000 K, held it at 3200 K for 4.5 ps, cooled it to 1400 K in 9 ps and then to 100 K, and relaxed it. r²SCAN in our DFT code at 500 eV (PAW, Γ point, dipole correction) then relaxed it for up to 12 steps, towards 0.12 eV/Å. Atoms tagged 0 stayed where the potentials put them, and those tagged 2 moved as one body. The undoped stacks' and crystalline oxides' values were calculated beforehand in our DFT code, with the same PAW files. A threshold shift is the vacuum step of a blank, which is the same stack with a layer of HfO₂, less this stack's. The learned potential is poor for open 4f shells, so it melted Y in place of Dy, and only the DFT relaxation tells the two apart. There Dy is trivalent, with its 4f electrons held in the core, so their levels are left out of the gap.", "check_against_measurements": "This method missed its check: for six elements, differences between mean shifts were 0.32 V off, where 0.25 was allowed and predicting no change gives 0.44. That supports a large change's direction, and not its size. The other quantities are unchecked. Measured with Dy alone, in other stacks: about −0.25 V from a 1 nm cap, of which an unknown share reached the interface (Van Elshocht et al., Journal of Vacuum Science and Technology B 27, 209, 2009). No measured shift was compared for Lu.", "limits": "There is no silicon channel, gate metal or fixed charge, and the layer was put at the interface by hand. The potentials have no explicit long-range electrostatics. PET-MAD's energies favour large dipoles more than r²SCAN's do, so it probably exaggerates differences between layers. The slab's free faces can set its gap. The melt's height is fixed by an assumed volume for each oxide, which the added thickness mostly repeats.", "note": "This is one small glass. Its step scatters from glass to glass by 0.6 to 1.2 V, depending on the layer, so only the mean of many is a prediction. A state's shares are as our DFT code divides it among the atoms, and another division would give other shares.", "caution": "Some of these results are doubtful; see the notes after them.", "zero_of_the_shifts": "The blank only adds HfO₂ to HfO₂, which should shift nothing, yet its vacuum step lies 0.26 ± 0.05 V from that of the stack with no layer, for an unknown cause. So the zero of these shifts is unsure by about that much, and those from the blank were mostly more negative than the measured ones.", "threshold_shift_of_all_cells_V": {"mean": -0.386, "standard_error": 0.072, "cells": 128, "mean_from_the_stack_with_no_layer": -0.121}, "r2SCAN": {"vacuum_step_hafnia_less_silica_eV": 1.242, "slab_gap_eV": 2.216, "highest_filled_state_shares": {"Si": 0.0, "O": 0.95, "Hf": 0.05, "Dy": 0.0, "Lu": 0.0}, "lowest_empty_state_shares": {"Si": 0.44, "O": 0.55, "Hf": 0.0, "Dy": 0.0, "Lu": 0.0}, "threshold_shift_V": -2.843, "largest_force_left_eV_per_angstrom": 0.403, "dopants": {"Dy": {"effective_coordination_number": 5.26, "oxygen_bond_angstrom": 2.279, "share_of_its_oxygens_on_Si": 0.53, "share_of_its_oxygens_on_Hf": 0.41}, "Lu": {"effective_coordination_number": 4.54, "oxygen_bond_angstrom": 2.182, "share_of_its_oxygens_on_Si": 0.56, "share_of_its_oxygens_on_Hf": 0.33}}, "Si_O_Si_bridges": 40, "oxygens_on_one_Si": 15, "O_O_bonds": 0}, "structure_from_the_learned_potentials": {"cell_angstrom": [10.5, 10.5, 29.0], "elements": "Si Si Si Si O Si O O O O O O O O Si O Si O O O O Si Si O Si O Si Si O Si O Si O O Si O O Si Si O Si O O O Si O Si O O O O O O O O Si O O O Si O O O O O O Si O O O Si O O O O Hf Hf Hf O O Hf O Hf O Hf O O Hf O O Hf Hf O O Hf Hf O O Hf Hf O O O O Hf O O Hf O Hf O O Hf O O O O O O O Hf O O O O Hf Hf O O O O O Hf Hf O O O O O O O O Hf Hf O O Dy Lu O Lu Dy O Dy O O Lu O Lu O O O O O Dy", "tags": "10110101010010101001100110010000001010010001110011011111001011010101111012222222211112211112212111111122111221212121221211121121221112221212222211111111111111111111", "positions_angstrom": [[9.56, 10.354, 15.756], [0.029, 0.477, 6.192], [5.14, 1.111, 11.111], [1.846, 2.367, 9.837], [0.359, 4.674, 5.553], [9.401, 2.736, 11.086], [9.82, 3.483, 7.575], [9.349, 1.091, 11.288], [0.684, 6.24, 7.762], [1.421, 2.351, 13.697], [0.181, 1.954, 5.54], [3.672, 9.9, 7.844], [0.63, 9.739, 9.422], [10.15, 7.222, 5.564], [4.417, 3.808, 9.493], [7.643, 7.976, 5.642], [10.06, 6.607, 8.812], [6.54, 6.491, 7.44], [8.519, 3.264, 5.272], [4.548, 10.358, 10.22], [2.729, 8.358, 9.838], [5.299, 6.483, 8.451], [2.772, 0.63, 7.242], [1.406, 6.454, 15.02], [8.087, 0.044, 11.12], [7.267, 3.893, 7.494], [9.726, 9.904, 8.713], [4.53, 3.617, 15.259], [4.418, 3.445, 7.943], [9.18, 8.419, 6.068], [9.658, 9.838, 5.392], [4.358, 3.107, 6.373], [4.987, 6.878, 5.361], [2.139, 1.494, 8.471], [2.696, 5.951, 14.111], [1.559, 10.446, 6.4], [9.372, 9.54, 14.318], [0.732, 6.16, 6.132], [6.57, 6.749, 5.851], [5.174, 7.985, 9.086], [3.713, 6.039, 6.024], [9.44, 8.628, 7.687], [3.912, 6.239, 7.628], [5.007, 2.633, 10.431], [4.037, 9.161, 9.267], [6.861, 8.331, 14.487], [8.556, 4.02, 8.449], [9.779, 0.637, 7.636], [4.476, 1.104, 12.564], [1.167, 9.02, 11.929], [2.232, 6.563, 5.631], [0.392, 3.0, 10.325], [5.222, 5.253, 9.572], [0.549, 9.876, 16.324], [8.414, 3.25, 9.845], [1.239, 8.59, 10.436], [7.074, 5.351, 5.201], [8.817, 5.601, 8.772], [9.042, 3.361, 12.501], [9.993, 3.36, 5.963], [0.132, 7.322, 10.083], [2.799, 3.767, 9.911], [3.708, 4.437, 5.676], [2.301, 1.558, 11.132], [3.584, 1.677, 6.284], [3.819, 7.043, 14.607], [7.146, 3.866, 5.869], [4.618, 4.752, 16.366], [5.862, 2.99, 14.581], [8.439, 9.864, 9.662], [7.774, 9.519, 13.875], [5.812, 2.971, 5.639], [8.283, 4.329, 15.999], [0.836, 6.669, 23.746], [7.84, 6.669, 23.739], [4.339, 0.05, 22.269], [6.088, 2.715, 23.369], [7.839, 0.052, 22.27], [6.088, 4.185, 21.976], [9.591, 6.714, 21.784], [9.588, 2.714, 23.376], [8.174, 9.981, 16.475], [4.358, 9.618, 18.318], [9.657, 0.473, 18.318], [0.774, 9.609, 18.514], [6.09, 6.713, 21.783], [9.589, 4.186, 21.985], [4.353, 4.352, 18.392], [7.109, 0.507, 14.126], [4.406, 5.586, 20.088], [7.858, 9.638, 18.439], [7.839, 5.3, 22.266], [7.835, 3.862, 23.796], [0.805, 5.572, 20.13], [0.839, 5.302, 22.272], [7.795, 4.28, 18.244], [4.278, 0.3, 20.092], [6.024, 0.362, 18.178], [0.936, 4.265, 18.481], [2.632, 1.692, 19.659], [0.907, 2.822, 19.947], [7.808, 0.356, 20.13], [2.585, 1.466, 21.786], [2.588, 9.438, 21.985], [9.561, 1.843, 19.731], [0.833, 3.95, 16.375], [0.934, 0.302, 20.163], [0.837, 0.052, 22.272], [6.09, 1.462, 21.786], [6.138, 6.984, 19.615], [2.585, 6.717, 21.788], [4.348, 2.859, 19.886], [4.339, 5.301, 22.267], [7.775, 2.881, 19.864], [4.34, 6.667, 23.742], [9.746, 1.44, 15.411], [9.588, 9.437, 21.98], [4.339, 3.86, 23.794], [4.341, 8.108, 19.7], [6.089, 9.435, 21.979], [6.076, 1.757, 19.648], [7.816, 8.104, 19.902], [7.92, 5.552, 19.982], [0.838, 1.42, 23.747], [2.146, 5.618, 12.625], [9.599, 6.979, 19.636], [2.588, 2.714, 23.372], [6.098, 3.161, 18.061], [7.837, 9.111, 23.797], [0.835, 9.112, 23.797], [9.588, 8.438, 18.197], [2.6, 5.607, 18.215], [2.584, 6.988, 19.638], [2.587, 7.965, 23.373], [4.339, 9.109, 23.796], [0.839, 3.862, 23.799], [2.467, 8.366, 17.914], [7.839, 1.42, 23.746], [9.835, 5.795, 17.937], [4.338, 1.418, 23.741], [2.589, 4.187, 21.983], [9.588, 1.466, 21.79], [6.089, 7.963, 23.369], [9.588, 7.964, 23.369], [9.597, 3.279, 18.279], [2.562, 0.404, 18.035], [2.366, 8.556, 15.656], [2.503, 3.556, 12.457], [3.507, 4.407, 14.176], [10.099, 5.463, 15.9], [4.879, 0.612, 14.687], [6.165, 8.332, 17.924], [8.075, 2.68, 14.495], [2.622, 3.068, 18.074], [0.874, 8.093, 19.921], [5.629, 7.461, 15.927], [3.727, 2.244, 15.634], [1.626, 0.408, 12.801], [6.182, 5.751, 18.043], [7.944, 9.389, 12.215], [2.664, 10.374, 14.482], [6.749, 0.922, 11.051], [4.456, 9.268, 16.196], [1.538, 1.928, 15.944]]}, "structure_after_r2SCAN": {"cell_angstrom": [10.5, 10.5, 29.0], "elements": "Si Si Si Si O Si O O O O O O O O Si O Si O O O O Si Si O Si O Si Si O Si O Si O O Si O O Si Si O Si O O O Si O Si O O O O O O O O Si O O O Si O O O O O O Si O O O Si O O O O Hf Hf Hf O O Hf O Hf O Hf O O Hf O O Hf Hf O O Hf Hf O O Hf Hf O O O O Hf O O Hf O Hf O O Hf O O O O O O O Hf O O O O Hf Hf O O O O O Hf Hf O O O O O O O O Hf Hf O O Dy Lu O Lu Dy O Dy O O Lu O Lu O O O O O Dy", "tags": "10110101010010101001100110010000001010010001110011011111001011010101111012222222211112211112212111111122111221212121221211121121221112221212222211111111111111111111", "positions_angstrom": [[10.371, 10.522, 15.683], [0.029, 0.477, 6.192], [5.353, 1.149, 11.009], [1.923, 2.277, 9.902], [0.359, 4.674, 5.553], [9.586, 2.748, 10.984], [9.82, 3.483, 7.575], [9.479, 1.118, 11.177], [0.684, 6.24, 7.762], [2.087, 2.244, 13.818], [0.181, 1.954, 5.54], [3.672, 9.9, 7.844], [0.646, 9.711, 9.384], [10.15, 7.222, 5.564], [4.56, 3.77, 9.481], [7.643, 7.976, 5.642], [10.086, 6.576, 8.849], [6.54, 6.491, 7.44], [8.519, 3.264, 5.272], [4.626, 10.392, 10.219], [2.779, 8.382, 9.816], [5.299, 6.483, 8.451], [2.772, 0.63, 7.242], [2.195, 6.504, 14.697], [8.301, -0.013, 11.16], [7.267, 3.893, 7.494], [9.726, 9.904, 8.713], [5.269, 3.591, 15.127], [4.418, 3.445, 7.943], [9.18, 8.419, 6.068], [9.658, 9.838, 5.392], [4.358, 3.107, 6.373], [4.987, 6.878, 5.361], [2.139, 1.494, 8.471], [3.514, 5.9, 13.877], [1.559, 10.446, 6.4], [10.17, 9.889, 14.088], [0.732, 6.16, 6.132], [6.57, 6.749, 5.851], [5.198, 7.997, 9.066], [3.713, 6.039, 6.024], [9.44, 8.628, 7.687], [3.912, 6.239, 7.628], [5.389, 2.567, 10.153], [4.082, 9.188, 9.273], [7.875, 8.197, 14.522], [8.556, 4.02, 8.449], [9.779, 0.637, 7.636], [4.723, 1.568, 12.426], [1.254, 9.006, 11.908], [2.232, 6.563, 5.631], [0.477, 3.0, 10.114], [5.287, 5.248, 9.548], [1.397, 9.967, 16.027], [8.462, 3.261, 9.855], [1.291, 8.603, 10.419], [7.074, 5.351, 5.201], [8.817, 5.601, 8.772], [9.433, 3.387, 12.422], [9.993, 3.36, 5.963], [0.195, 7.303, 10.089], [3.02, 3.576, 10.048], [3.708, 4.437, 5.676], [2.215, 1.419, 11.206], [3.584, 1.677, 6.284], [4.662, 6.952, 14.426], [7.146, 3.866, 5.869], [5.483, 4.769, 16.175], [6.553, 3.008, 14.356], [8.455, 9.841, 9.657], [8.514, 9.55, 13.903], [5.812, 2.971, 5.639], [9.062, 4.442, 15.819], [1.718, 6.804, 23.492], [8.722, 6.804, 23.484], [5.221, 0.185, 22.014], [6.97, 2.849, 23.114], [8.721, 0.187, 22.016], [6.971, 4.32, 21.722], [10.473, 6.848, 21.529], [10.47, 2.849, 23.121], [8.978, 9.94, 16.227], [5.218, 9.736, 18.066], [10.554, 0.636, 17.925], [1.649, 9.731, 18.27], [6.972, 6.848, 21.529], [10.472, 4.32, 21.73], [5.2, 4.461, 18.19], [7.676, 0.456, 14.063], [5.308, 5.721, 19.837], [8.672, 9.724, 18.221], [8.721, 5.435, 22.011], [8.717, 3.997, 23.542], [1.667, 5.738, 19.881], [1.721, 5.437, 22.017], [8.663, 4.412, 18.036], [5.131, 0.428, 19.818], [6.888, 0.49, 17.93], [1.784, 4.44, 18.277], [3.488, 1.825, 19.426], [1.767, 2.966, 19.705], [8.726, 0.487, 19.851], [3.468, 1.6, 21.532], [3.47, 9.573, 21.73], [10.436, 1.946, 19.456], [1.668, 4.133, 16.179], [1.76, 0.448, 19.893], [1.719, 0.187, 22.017], [6.973, 1.597, 21.531], [6.989, 7.104, 19.385], [3.467, 6.851, 21.533], [5.208, 2.982, 19.65], [5.221, 5.436, 22.013], [8.655, 3.001, 19.623], [5.222, 6.802, 23.487], [10.46, 1.605, 15.357], [10.47, 9.571, 21.725], [5.222, 3.994, 23.54], [5.196, 8.248, 19.465], [6.972, 9.569, 21.725], [6.948, 1.885, 19.403], [8.662, 8.235, 19.675], [8.777, 5.693, 19.729], [1.72, 1.554, 23.492], [3.083, 5.486, 12.38], [10.46, 7.128, 19.409], [3.471, 2.849, 23.117], [6.963, 3.298, 17.85], [8.719, 9.246, 23.542], [1.718, 9.247, 23.543], [10.446, 8.594, 17.993], [3.479, 5.757, 17.985], [3.445, 7.142, 19.408], [3.47, 8.099, 23.118], [5.221, 9.244, 23.541], [1.721, 3.997, 23.544], [3.32, 8.501, 17.693], [8.721, 1.554, 23.491], [10.677, 5.95, 17.696], [5.22, 1.552, 23.486], [3.471, 4.322, 21.728], [10.47, 1.6, 21.535], [6.971, 8.098, 23.114], [10.47, 8.098, 23.115], [10.469, 3.414, 18.044], [3.371, 0.56, 17.773], [3.208, 8.494, 15.417], [3.195, 3.265, 12.479], [4.14, 4.321, 14.156], [10.882, 5.579, 15.656], [5.436, 0.586, 14.415], [6.985, 8.47, 17.721], [8.713, 2.75, 14.45], [3.46, 3.222, 17.852], [1.742, 8.245, 19.693], [6.47, 7.363, 15.827], [4.507, 2.194, 15.549], [1.658, 0.268, 13.058], [7.052, 5.924, 17.743], [8.482, 9.319, 12.227], [3.395, 10.123, 14.02], [6.881, 0.711, 11.188], [5.26, 9.294, 15.931], [2.288, 2.081, 16.0]]}, "notes_on_the_results": {"known_limit": "Where our DFT code holds a lanthanide's 4f shell in the core, it uses pslibrary's PAW files with an added f projector. That projector was set by agreement with VASP, so a repeat in VASP isn't wholly independent. "}, "run_times": ["melt and quench of 2 cells with the learned potential PET-MAD, 64 runs (164 atoms): 3,044 to 5,144 s each on 4 vCPUs (AMD EPYC).", "r²SCAN relaxation in our DFT code, 128 runs (164 atoms): 127 to 1,263 s each on 16 vCPUs (AMD EPYC, Intel Xeon).", "HSE06 single point in our DFT code, 4 runs (164 atoms): 567 to 900 s each on 16 vCPUs (AMD EPYC)."]}